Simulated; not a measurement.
{"formula": "Au3NbTe2Se2", "space_group": "Cmm2", "property": "dielectric response", "method": {"name": "r²SCAN perturbation theory for the field, and r²SCAN+rVV10 finite displacements for the vibrations, at 0 K", "program": "dft", "known_error": "In our tests against measurements, in r²SCAN, electronic permittivities over 5, in transition metals' compounds, were typically 16% too high (12 crystals), and static ones under 20 in those compounds were 13% off (10, mostly measured at room temperature)."}, "notes": ["In our tests on crystals that have gaps under 1.5 eV and no Pb or Bi, the electronic permittivity was up to 40% off.", "The indices and the reflectance, at normal incidence, hold well below the gap and above the vibrations, and the polarisability is by Clausius and Mossotti's relation. A single permittivity is a mean over directions, and the single index and the reflectance follow from the mean electronic permittivity. The principal indices are listed lowest first, and the birefringence is their spread.", "Tensors have x along a and y in the plane of a and b, and a Born tensor is that of the atom at its site's listed position, with a row for each direction of the field. An element's sites are numbered in the structure's order.", "The listed frequencies are harmonic, at Γ and transverse, with each degenerate set given once. Stability away from Γ wasn't calculated.", "The static permittivity is for a cell that keeps its shape, so it leaves out any part from a piezoelectric strain.", "The values leave out spin–orbit coupling.", "The remaining notes are on the crystal's structure and ground state.", "Without spin–orbit coupling, a narrow gap in r²SCAN+rVV10 of a compound of Sb, Te, Hg or Tl can be too wide as well as too narrow."], "caution": "Some of these results are doubtful; see the notes after them.", "values": {"static_permittivity": 9.83, "electronic_permittivity": 9.12, "ionic_permittivity": 0.7, "refractive_index": 3.02, "principal_refractive_indices": [2.968, 3.037, 3.057], "birefringence": 0.089, "reflectance_below_the_gap": 0.253, "electronic_polarisability_Å3_per_formula_unit": 39.6, "static_permittivity_tensor": [[9.88, 0, 0], [0, 10.2, 0], [0, 0, 9.45]], "electronic_permittivity_tensor": [[9.34, 0, 0], [0, 9.22, 0], [0, 0, 8.81]], "born_charges_e": [{"site": "Au1", "mean": 0.57, "tensor": [[0.72, 0, 0], [0, 0.61, 0], [0, 0, 0.38]]}, {"site": "Au2", "mean": 0.56, "tensor": [[0.54, -0.27, 0], [-0.02, 0.48, 0], [0, 0, 0.65]]}, {"site": "Nb", "mean": 0.74, "tensor": [[0.57, 0, 0], [0, 0.89, 0], [0, 0, 0.75]]}, {"site": "Te", "mean": -0.38, "tensor": [[-1.0, 0, 0.86], [0, 0.23, 0], [0.96, 0, -0.36]]}, {"site": "Se", "mean": -0.83, "tensor": [[-0.19, 0, 0], [0, -1.46, -0.91], [0, -0.76, -0.85]]}], "infrared_active_frequencies_cm-1": [31, 32, 67, 72, 75, 94, 103, 107, 147, 148, 149, 160, 162, 171, 180, 222, 259, 273], "permittivity_that_each_adds": [0.0, 0.01, 0.05, 0.06, 0.06, 0.19, 0.11, 0.09, 0.01, 0.0, 0.0, 0.0, 0.0, 0.0, 0.0, 0.03, 0.04, 0.06], "other_optical_frequencies_cm-1": [33, 148, 169], "highest_polar_longitudinal_frequency_cm-1": 275}, "structure": {"cell": {"a": 8.468, "b": 8.817, "c": 6.085}, "sites": [["Au", "2a", 0, 0, 0], ["Au", "4c", 0.25, 0.25, 0.4862], ["Nb", "2a", 0, 0, 0.495], ["Te", "4d", 0.2668, 0, 0.2345], ["Se", "4e", 0, 0.2304, 0.7309]], "relaxed_in": "r²SCAN+rVV10", "starting_structure": "a calculated one from the Open Quantum Materials Database"}, "ground_state": {"method": "r²SCAN+rVV10", "program": "dft", "energy_above_hull_meV_per_atom": 129, "magnetic_order": "none"}, "notes_on_the_results": {"notes": ["The least direct gap is only 1.39 eV in r²SCAN+rVV10, whose gaps are usually too narrow, so the electronic permittivity and the figures that grow with it may be too large. In our tests r²SCAN's ε∞ was 7% above measurement in GaAs, but 29% in Cu₂O, whose band edge has d states.", "Of the 0.70 that the ions add to the mean permittivity, 0.19 comes from the vibration at 94 cm⁻¹ (kinetic energy 38% Se, 31% Nb and 31% Au), 0.11 from that at 103 cm⁻¹ (39% Au, 24% Nb, 23% Te and 13% Se) and 0.09 from that at 107 cm⁻¹ (45% Au, 31% Te and 22% Nb). The polar vibrations' mean frequency, weighted by what each adds and taken over inverse squares, is 97 cm⁻¹. That leaves out those under 67 cm⁻¹, which together add only 0.01.", "The lowest optical vibration's kinetic energy is 86% Au, and the highest one's 57% Nb and 40% Se."]}, "run_times": {"this_property": ["r²SCAN+rVV10 finite-difference Γ-point phonons with their ground state (8 atoms, 96 k-points): 90 s on 16 vCPUs (Intel Xeon).", "r²SCAN DFPT permittivity and Born charges with their ground state (8 atoms, 96 k-points, further k-points of its own for the field's response): 99 s on 16 vCPUs (Intel Xeon).", "Together these used 50 vCPU-minutes."]}}